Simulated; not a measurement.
{"material": "AlN with Zn on 16.7% of the cation sites and Si on 16.7% of the cation sites, as a (0001) film at +1% biaxial strain", "series": ["AlN with 8 X on cation sites and 8 Si on cation sites, in a cell of 48 formula units, as a film at +1% strain: the element X changes", "AlN with 8 Zn on cation sites and 8 X on cation sites, in a cell of 48 formula units, as a film at +1% strain: the element X changes", "AlN with n Zn on cation sites and n Si on cation sites, in a cell of 48 formula units, as a film at +1% strain: the number n changes", "AlN with 8 Zn on cation sites and 8 Si on cation sites, in a cell of 48 formula units, as a film: the strain changes"], "method": "Plane-wave PAW DFT in our DFT code, with static nuclei, in a neutral periodic cell of 48 formula units, Al32Zn8Si8N48. Structures were searched with the learned potential PET-MAD, which also proposed the steps, and relaxed on r²SCAN+rVV10's forces at the k-point (¼, ¼, ¼). Values in r²SCAN, PBEsol and LDA are each relaxed again in that functional, on its own lattice, and HSE06's are single points on the r²SCAN+rVV10 structures. Energies, gaps and charges are taken on four k-points that include Γ, after a search for lower electronic states, which also tries spin in the main method, and in the others if the gap is narrow. A gap is between the last filled and the first empty level there, a defect's included. The smooth cutoff is centred at 570 eV, or 510 eV in HSE06. The film is a bulk cell with no surfaces, whose plane is held at this strain from the same composition's stress-free wurtzite phase (positive is tensile). Its height is free. The cations are in one fixed quasi-random arrangement. Coordinations are Hoppe's effective ones, with their weighted bond lengths. The layered structure is the wurtzite's own cell, relaxed with each column's mean buckling held at zero, so it needn't be a minimum. Two cells' levels are lined up by the mean electrostatic potential at their N atoms. There is no vibrational, surface or interface energy.", "known_errors": ["The checks against measurements give mean differences, for r²SCAN+rVV10 unless another method is named. Our marks were set beforehand. A value's is in brackets, and changes between compositions or stresses have to be within 50% of their size, with 80% going the right way.", "The lattice constant a, against AlScN and GaScN films: 0.8% off on 13 values (mark 1%); the changes are 31% off; 9 of 9 go the right way. This met our marks.", "The ratio c/a, against AlScN, AlBN, GaScN and ZnMgO films: 0.9% off on 20 values (mark 1.5%); the changes are 33% off; 12 of 12 go the right way. This met our marks.", "The HSE06 gap, against AlScN, AlBN, AlYN and ZnMgO films: 12% off on 13 values (mark 10%); the changes are 39% off; 7 of 8 go the right way. This missed our marks.", "The dopant's share past which rock salt is lower than wurtzite, against where it first appears in films: 33% off on 4 values (mark 25%). This missed our marks. It's 49% against 35 to 40% in AlScN, 37% against 58% in ZnMgO, and 19% against 30% in AlCrN.", "Other dopants weren't checked, nor the effects of vacancies or strain.", "VASP's r²SCAN+rVV10 differs by 1% on 7 energies (of 339 meV per formula unit on average).", "In undoped crystals, on 33 energies (of 350 meV per formula unit on average), the differences from the RPA are 3% for r²SCAN+rVV10, 5% for r²SCAN, 9% for PBEsol, 6% for LDA and 4% for HSE06.", "A doped cell's stress-free phases are searched twice, the second time harder. So a lower form may remain.", "Another quasi-random arrangement of the dopants changed 36 energies between phases by 5% on average, and 27 meV per formula unit at most."], "energy_over_the_wurtzite_phase_meV_per_formula_unit": {"layered hexagonal (held flat)": {"r²SCAN+rVV10": 445.2, "r²SCAN": 449.6, "PBEsol": 405.5, "LDA": 415.9, "HSE06": 446.6, "methods_agree_on_the_sign": "yes"}}, "lowest_of_these": {"r²SCAN+rVV10": "wurtzite", "r²SCAN": "wurtzite", "PBEsol": "wurtzite", "LDA": "wurtzite", "HSE06": "wurtzite"}, "changes": {"from": "AlN with Zn on 16.7% of the cation sites and Si on 16.7% of the cation sites, as a (0001) film at 0% biaxial strain", "the layered hexagonal (held flat) phase's energy over the wurtzite phase's, in meV per formula unit": {"r²SCAN+rVV10": -64.3, "r²SCAN": -61.5, "PBEsol": -64.6, "LDA": -68.1, "HSE06": -63.7, "methods_agree_on_the_sign": "yes"}, "the wurtzite phase's gap, in eV": {"r²SCAN+rVV10": -0.04, "r²SCAN": -0.04, "PBEsol": -0.03, "LDA": -0.04, "HSE06": -0.05, "methods_agree_on_the_sign": "too close to tell"}, "the wurtzite phase's last filled and first empty levels, in eV": {"HSE06": [-0.04, -0.09]}}, "phases": {"wurtzite": {"search": "PET-MAD relaxed 17 starts, of which 17 kept this phase, and r²SCAN+rVV10 refined 1.", "r²SCAN+rVV10": {"a_A": 3.129, "c_A": 4.97, "c_over_a": 1.588, "mean_u": 0.3818, "least_and_most_buckling_of_a_column_A": [0.48, 0.7], "volume_per_cation_site_A3": 21.07, "by_element": {"Al": {"coordination": 3.9, "bond_A": 1.891, "bader_charge_e": 2.5}, "Zn": {"coordination": 3.9, "bond_A": 2.018, "bader_charge_e": 1.11}, "Si": {"coordination": 3.9, "bond_A": 1.774, "bader_charge_e": 3.14}, "N": {"coordination": 3.7, "bond_A": 1.875, "bader_charge_e": -2.37}}, "mean_stress_in_the_plane_GPa": 4.4}, "r²SCAN": {"a_A": 3.134, "c_A": 4.978}, "PBEsol": {"a_A": 3.136, "c_A": 4.978}, "LDA": {"a_A": 3.11, "c_A": 4.938}, "gap_eV": {"r²SCAN+rVV10": 3.05, "r²SCAN": 3.06, "PBEsol": 2.48, "LDA": 2.72, "HSE06": 3.92}}, "layered hexagonal (held flat)": {"r²SCAN+rVV10": {"a_A": 3.129, "c_A": 4.496, "c_over_a": 1.437, "mean_u": 0.5, "least_and_most_buckling_of_a_column_A": [0.0, 0.0], "volume_per_cation_site_A3": 19.06, "by_element": {"Al": {"coordination": 3.5, "bond_A": 1.839, "bader_charge_e": 2.52}, "Zn": {"coordination": 3.6, "bond_A": 1.941, "bader_charge_e": 1.14}, "Si": {"coordination": 3.4, "bond_A": 1.725, "bader_charge_e": 3.16}, "N": {"coordination": 3.4, "bond_A": 1.822, "bader_charge_e": -2.4}}, "mean_stress_in_the_plane_GPa": -22.2}, "r²SCAN": {"a_A": 3.134, "c_A": 4.52}, "PBEsol": {"a_A": 3.136, "c_A": 4.486}, "LDA": {"a_A": 3.11, "c_A": 4.438}, "gap_eV": {"r²SCAN+rVV10": 2.96, "r²SCAN": 2.96, "PBEsol": 2.35, "LDA": 2.57, "HSE06": 3.87}, "last_filled_and_first_empty_levels'_shifts_from_the_wurtzite_phase_eV": {"HSE06": [0.65, 0.59]}}}, "r²SCAN+rVV10_structure_of_the_wurtzite_phase": {"cell_A": [[9.387, 0.0, 0.0], [0.0, 10.839, 0.0], [0.0, 0.0, 9.94]], "fractional_positions": {"Al": "0.9987 0.9950 0.9991; 0.1686 0.2480 0.0006; 0.0025 0.1652 0.2498; 0.0015 0.9979 0.5013; 0.1699 0.2488 0.5037; 0.0015 0.1656 0.7493; 0.1652 0.4162 0.7450; 0.9952 0.6662 0.2476; 0.1683 0.9177 0.2490; 0.0039 0.5006 0.5027; 0.9990 0.6666 0.7480; 0.1664 0.9136 0.7489; 0.3309 0.1639 0.2473; 0.4966 0.4188 0.2485; 0.4965 0.2490 0.5023; 0.3310 0.5016 0.0017; 0.4997 0.7480 0.9952; 0.5022 0.9218 0.2527; 0.5024 0.7546 0.5014; 0.5013 0.9156 0.7520; 0.8358 0.2515 0.9970; 0.6656 0.1685 0.2500; 0.6653 0.0025 0.5005; 0.8346 0.2469 0.5012; 0.6629 0.1692 0.7497; 0.8351 0.4170 0.7466; 0.6679 0.4996 0.9979; 0.8293 0.9193 0.2538; 0.6646 0.5001 0.5017; 0.8333 0.7538 0.5013; 0.6677 0.6662 0.7498; 0.8330 0.9194 0.7500", "Zn": "0.1676 0.4118 0.2514; 0.3382 0.9991 0.9966; 0.3360 0.0014 0.5051; 0.3363 0.1644 0.7510; 0.5017 0.4155 0.7496; 0.3365 0.6705 0.7465; 0.6660 0.0019 0.9990; 0.8253 0.7543 0.9973", "Si": "0.0018 0.4994 0.9991; 0.1701 0.7445 0.9983; 0.1588 0.7502 0.4996; 0.4993 0.2550 0.0030; 0.3343 0.6634 0.2490; 0.3286 0.4966 0.5040; 0.8347 0.4178 0.2494; 0.6682 0.6657 0.2556", "N": "0.9986 0.9964 0.1919; 0.1642 0.2417 0.1872; 0.0012 0.1660 0.4396; 0.1731 0.4230 0.4508; 0.0023 0.0005 0.6898; 0.1559 0.2550 0.6904; 0.0012 0.1652 0.9425; 0.1575 0.4217 0.9457; 0.9811 0.5015 0.1799; 0.1753 0.7407 0.1845; 0.0068 0.6669 0.4385; 0.1545 0.8970 0.4355; 0.9986 0.5018 0.6903; 0.1545 0.7507 0.6727; 0.0194 0.6544 0.9460; 0.1538 0.8935 0.9422; 0.3335 0.9958 0.2023; 0.5019 0.2548 0.1856; 0.3329 0.1779 0.4338; 0.4887 0.4278 0.4397; 0.3315 0.9870 0.7022; 0.5089 0.2480 0.6827; 0.3444 0.1843 0.9560; 0.4984 0.4139 0.9614; 0.3403 0.5139 0.1922; 0.5012 0.7361 0.2002; 0.3210 0.6631 0.4335; 0.5111 0.9108 0.4371; 0.3245 0.4985 0.6756; 0.5125 0.7514 0.6837; 0.3245 0.6681 0.9525; 0.5030 0.9044 0.9382; 0.6679 0.0042 0.2027; 0.8331 0.2641 0.1921; 0.6672 0.1729 0.4380; 0.8371 0.4192 0.4275; 0.6682 0.0032 0.6906; 0.8346 0.2514 0.6917; 0.6586 0.1905 0.9433; 0.8457 0.4242 0.9426; 0.6763 0.5041 0.1992; 0.8207 0.7455 0.2073; 0.6667 0.6638 0.4318; 0.8341 0.9178 0.4442; 0.6803 0.5048 0.6851; 0.8350 0.7498 0.6906; 0.6556 0.6568 0.9387; 0.8410 0.9214 0.9341"}}, "run_times": ["one phase's search with PET-MAD, and its r²SCAN+rVV10 relaxations in our DFT code (96 atoms): 139 s on 4 vCPUs (AMD EPYC).", "one phase's search with PET-MAD, and its r²SCAN+rVV10 relaxations in our DFT code (96 atoms): 171 s on 8 vCPUs (AMD EPYC).", "one phase's r²SCAN+rVV10 relaxations in our DFT code as a clamped film, with starts and steps from PET-MAD (96 atoms): 171 s on 8 vCPUs (Intel Xeon).", "one route's r²SCAN+rVV10 relaxations and elastic bands in our DFT code, with starts and steps from PET-MAD (96 atoms): 724 s on 8 vCPUs (AMD EPYC 9755).", "r²SCAN+rVV10 single points in our DFT code, with a search for lower electronic states and Bader charges (96 atoms): 271 s on 8 vCPUs (AMD EPYC 9755).", "the phases, bands and saddle relaxed again in r²SCAN, in our DFT code, with steps from PET-MAD (96 atoms): 381 s on 8 vCPUs (AMD EPYC 9755).", "r²SCAN single points in our DFT code, with a search for lower electronic states (96 atoms): 63 s on 8 vCPUs (AMD EPYC 9755).", "the phases, bands and saddle relaxed again in PBEsol, in our DFT code, with steps from PET-MAD (96 atoms): 439 s on 8 vCPUs (AMD EPYC 9755).", "PBEsol single points in our DFT code, with a search for lower electronic states (96 atoms): 59 s on 8 vCPUs (AMD EPYC 9755).", "the phases, bands and saddle relaxed again in LDA, in our DFT code, with steps from PET-MAD (96 atoms): 374 s on 8 vCPUs (AMD EPYC 9755).", "LDA single points in our DFT code, with a search for lower electronic states (96 atoms): 44 s on 8 vCPUs (AMD EPYC 9755).", "HSE06 single points in our DFT code, with a search for lower electronic states (96 atoms): 23 s on one H100."]}